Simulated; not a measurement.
{"formula": "MnFe3As4", "space_group": "Pm", "property": "magnetic ground state among collinear orders", "method": {"name": "r²SCAN", "program": "dft", "known_error": "On metals of V to Ni other than oxides and halides in our tests, it told rightly whether a magnet has a net moment or is an antiferromagnet in 82 of 96, made strong magnets' net moments 14% too large on average, and gave moments to 13 of 22 that have no magnetic order. Its competing phases and elements may have used any of our builds. Put on one zero, their energies agreed within 0.13 meV per atom in nine of ten, but about one magnetic run in fifty ended in another state."}, "notes": ["The moments are spins alone, and a site's is that within a sphere whose radius is about 0.4 of its atom's shortest bond.", "A label such as Fe1 counts that element's sites, in the structure's order.", "Moments that are too large can reverse the polarisation's sign, as they do in iron.", "r²SCAN puts the magnetic metals Cr, Fe and Co too low in energy beside many of their compounds, so one that has been made can seem unstable, most of all where that element is among its competing phases.", "In our tests r²SCAN made most magnetic metals' net moments too large, a few by over half. A weak moment can be several times too large, and even a large one may not be real."], "caution": "Some of these results are doubtful; see the notes after them.", "structure": {"cell": {"a": 5.574, "b": 3.417, "c": 6.176, "beta": 89.96}, "sites": [["Mn", "1a", 0, 0, 0], ["Fe", "1a", 0.4981, 0, 0.9134], ["Fe", "1b", 0.4858, 0.5, 0.4984], ["Fe", "1b", 0.987, 0.5, 0.4144], ["As", "1a", 0.2046, 0, 0.6279], ["As", "1a", 0.6996, 0, 0.2873], ["As", "1b", 0.2899, 0.5, 0.1359], ["As", "1b", 0.7773, 0.5, 0.7778]], "relaxed_in": "r²SCAN", "starting_structure": "a guess, made by putting other elements into another crystal's structure, and relaxing or resizing it with learned potentials"}, "values": {"magnetic_order": "ferrimagnetic", "kind_of_order_is_decided_in_this_method": true, "net_moment_μB_per_formula_unit": 1.01, "magnetisation_T": 0.1, "site_moments_μB": {"Mn": 3.2, "Fe1": -2.21, "Fe2": 2.14, "Fe3": -2.18, "As3": -0.05}, "spin_polarisation_at_fermi_level_percent": -75, "list_of_orders": [{"order": "the ground state's order (spins opposed in all of the Fe1–Mn pairs at 2.76 Å, all of the Fe2–Fe3 pairs at 2.78 Å, all of the Fe3–Mn pairs at 3.06 Å and all of the Fe1–Fe2 pairs at 3.08 Å)", "energy_meV_per_magnetic_atom": -66}, {"order": "spins opposed in none of the Fe1–Mn pairs at 2.76 Å, all of the Fe2–Fe3 pairs at 2.78 Å, none of the Fe3–Mn pairs at 3.06 Å and none of the Fe1–Fe2 pairs at 3.08 Å", "energy_meV_per_magnetic_atom": -60}, {"order": "spins opposed in all of the Fe1–Mn pairs at 2.76 Å, all of the Fe2–Fe3 pairs at 2.78 Å, all of the Fe3–Mn pairs at 3.06 Å and none of the Fe1–Fe2 pairs at 3.08 Å", "energy_meV_per_magnetic_atom": -51}, {"order": "parallel spins", "energy_meV_per_magnetic_atom": 0}, {"order": "Fe opposed to Mn (spins opposed in all of the Fe1–Mn pairs at 2.76 Å, none of the Fe2–Fe3 pairs at 2.78 Å, all of the Fe3–Mn pairs at 3.06 Å and none of the Fe1–Fe2 pairs at 3.08 Å)", "energy_meV_per_magnetic_atom": 3.7}]}, "ground_state": {"method": "r²SCAN", "program": "dft", "energy_above_hull_meV_per_atom": 38}, "notes_on_the_results": {"notes": ["By their coarse meshes of k-points, the list's energies can be several meV off.", "The polarisation is averaged over about 0.1 eV, and is negative since it favours the minority spin.", "Spins are opposed in all of the Fe1–Mn pairs at 2.83 Å and in all of the Fe2–Fe3 pairs at 2.84 Å.", "This is the lowest state found from 40 collinear starts. The list's distances and energies, per Mn or Fe atom, are from rougher runs with fewer k-points, on the structure to which parallel spins first relaxed. With the two compared states relaxed and with the full k-points, this state lies 74 meV per Mn or Fe atom below parallel spins. The list leaves out further states, from −45 up."]}}